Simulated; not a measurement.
{"formula": "Sc4MgRu3", "space_group": "P4/mmm", "property": "electric field gradients and quadrupole couplings", "method": {"name": "r²SCAN", "program": "dft", "known_error": "In our tests on 74 crystals, 83 quadrupole couplings of various elements lay typically 10% from the measured ones, and within 25% four times in five, though small ones can be far off."}, "notes": ["The gradients are for atoms at rest. Vzz is the tensor's principal value of largest size. A coupling is the size of eQVzz/h, for the isotope's tabulated quadrupole moment Q (Stone, IAEA, INDC(NDS)-0833, 2021). A site's number counts its element's sites in the structure's order."], "caution": "Some of these results are doubtful; see the notes after them.", "values": {"sites": {"Sc": {"Vzz_1e21_V_per_m2": -1.7, "asymmetry": 0.74, "Vzz_axis": "at right angles to c", "isotope": "45Sc", "quadrupole_coupling_size_MHz": 9.04, "highest_NQR_line_MHz": 1.83}, "Mg": {"Vzz_1e21_V_per_m2": 0.06, "asymmetry": 0.0, "isotope": "25Mg", "quadrupole_coupling_size_MHz": 0.3, "highest_NQR_line_MHz": 0.09}, "Ru1": {"Vzz_1e21_V_per_m2": 5.15, "asymmetry": 0.0, "isotope": "101Ru", "quadrupole_coupling_size_MHz": 57.2, "highest_NQR_line_MHz": 17.2}, "Ru2": {"Vzz_1e21_V_per_m2": -5.31, "asymmetry": 0.0, "isotope": "101Ru", "quadrupole_coupling_size_MHz": 59.1, "highest_NQR_line_MHz": 17.7}, "Ru3": {"Vzz_1e21_V_per_m2": -0.52, "asymmetry": 0.0, "isotope": "101Ru", "quadrupole_coupling_size_MHz": 5.79, "highest_NQR_line_MHz": 1.74}}}, "structure": {"cell": {"a": 4.581, "c": 6.672}, "sites": [["Sc", "4i", 0, 0.5, 0.2701], ["Mg", "1a", 0, 0, 0], ["Ru", "1b", 0, 0, 0.5], ["Ru", "1c", 0.5, 0.5, 0], ["Ru", "1d", 0.5, 0.5, 0.5]], "relaxed_in": "r²SCAN", "starting_structure": "a calculated one from the Alexandria database"}, "ground_state": {"method": "r²SCAN", "program": "dft", "energy_above_hull_meV_per_atom": 37, "magnetic_order": "none"}, "notes_on_the_results": {"notes": ["At Mg, Ru1, Ru2 and Ru3, a coarser mesh of k-points may change the gradient by up to a quarter, or by 0.04 × 10²¹ V/m² where it is small.", "The remaining notes are on the crystal's structure and ground state.", "The crystal lies 37 meV per atom above another structure of this formula, one built by analogy with a form of Sc₄MgCd₃, in space group P4/mmm too but with its atoms arranged differently."]}, "run_times": {"this_property": ["r²SCAN single point with electric field gradients (8 atoms, 2,916 k-points): 17 s on 16 vCPUs (Intel Xeon).", "r²SCAN single point with electric field gradients (8 atoms, 1,372 k-points): 29 s on 4 vCPUs (Intel Xeon).", "Together these used 6.5 vCPU-minutes."]}}